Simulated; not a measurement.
{"formula": "K3NaPu2Se6", "space_group": "C2/m", "property": "band gap", "method": {"name": "HSE06, without phonons or spin–orbit coupling", "program": "dft", "known_error": "We have no test on such magnets, and in our tests on four magnetic dioxides of actinides HSE06 missed the measured gap by 0.3 eV on average."}, "notes": ["Whether the gap is direct is judged in the zone of the magnetic cell, which is twice as large as the crystal's primitive cell and folds its bands.", "Spin–orbit coupling, which is left out, splits a partly filled f shell, and may change this gap markedly.", "The remaining notes are on the crystal's structure and ground state.", "A partly filled 5f shell has several states in r²SCAN, and a calculation can end in one that is up to 0.1 eV per atom above the lowest, with another gap and another ranking of the magnetic orders.", "r²SCAN puts the filled 5f levels of plutonium too high and the empty ones too low, so the real gap may be much wider than r²SCAN's.", "r²SCAN+rVV10 can choose the wrong magnetic order, or give one to a crystal that really has none."], "caution": "The crystal's structure or ground state is in some doubt; see the notes after the results.", "values": {"band_gap_eV": 1.29, "gap_type": "indirect", "least_direct_gap_eV": 1.42, "band_gap_with_spin_orbit_eV": null}, "structure": {"cell": {"a": 7.441, "b": 12.89, "c": 7.744, "beta": 108.62}, "sites": [["K", "2a", 0, 0, 0], ["K", "4g", 0, 0.342, 0], ["Na", "2d", 0, 0.5, 0.5], ["Pu", "4h", 0, 0.1675, 0.5], ["Se", "4i", 0.2156, 0, 0.7008], ["Se", "8j", 0.2453, 0.3233, 0.7052]], "relaxed_in": "r²SCAN+rVV10", "starting_structure": "a calculated one from the Alexandria database"}, "ground_state": {"method": "r²SCAN+rVV10", "program": "dft", "energy_above_hull_meV_per_atom": 10, "band_gap_eV": 0.38, "band_gap_with_spin_orbit_eV": 0.39, "magnetic_order": "antiferromagnetic", "kind_of_order_is_decided_in_this_method": false}, "notes_on_the_results": {"notes": ["HSE06 with spin–orbit coupling isn't set up here for magnets. The change that the coupling makes in r²SCAN+rVV10 would leave a gap of 1.30 eV, but what it does to this partly filled shell there needn't hold in HSE06.", "The remaining notes are on the crystal's structure and ground state.", "The ground state's moments on plutonium are the spins alone, without the orbital moments that spin–orbit coupling brings. The real moments on plutonium, and their order, may be quite different, or they may vanish.", "The magnetic order is undecided, since the states that were compared may fill their orbitals differently.", "An earlier run with moments ended about 19 meV per atom below the ground state that is given, in a state of the electrons that the final runs didn't find again. So the crystal's energy is probably too high by about that, and the differences between its magnetic orders are in doubt.", "The ground state's band edges weren't searched for again with spin–orbit coupling, so its gap with that may be too wide."]}, "run_times": {"this_property": ["HSE06 single point with band energies, 2 runs (24 atoms, 12 k-points, bands at 3 k-points, spin-polarised): 31 to 32 min each on 32 vCPUs (Intel Xeon).", "PBEsol+U single point, 2 runs (24 atoms, 4 k-points, spin-polarised): 17 s to 11 min each on 4 vCPUs (Intel Xeon).", "PBEsol+U search for the lowest filling of the orbitals (24 atoms, 4 k-points, spin-polarised, light settings): 9.2 min on 4 vCPUs (Intel Xeon).", "Together these used 35 vCPU-hours."]}}